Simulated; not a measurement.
{"formula": "CsLu(BH4)4", "space_group": "I4_1/a", "property": "refractive index and optical absorption", "method": {"name": "r²SCAN by independent particles, moved to HSE06's gap, without excitons, local fields, phonons or spin–orbit coupling", "program": "dft", "known_error": "In our tests on 54 crystals with direct gaps over 1.2 eV, it missed the refractive index measured below the gap by 3% on average, while Abbe numbers were about a quarter too high, and absorption near the edge was often only half the measured."}, "notes": ["The onsets share the error of HSE06's gap. In our tests on 19 crystals other than halides to which it gave over 6 eV, HSE06 missed the measured gap, mostly an edge of absorption, by 0.65 eV on average, and was usually too narrow.", "Coordinates of k are in the reciprocal axes of the conventional cell.", "The remaining notes are on the crystal's structure and ground state.", "The gap in r²SCAN is typically 20 to 30% too narrow, by our tests."], "caution": "Some of these results are doubtful; see the notes after them.", "structure": {"origin_choice": 2, "cell": {"a": 7.432, "c": 18.896}, "sites": [["Cs", "4a", 0, 0.25, 0.125], ["Lu", "4b", 0, 0.25, 0.625], ["B", "16f", 0.107, 0.0008, 0.6949], ["H", "16f", 0.0517, 0.4648, 0.7077], ["H", "16f", 0.11, 0.4436, 0.545], ["H", "16f", 0.1156, 0.4681, 0.3691], ["H", "16f", 0.1285, 0.0867, 0.9796]], "relaxed_in": "r²SCAN", "starting_structure": "a guess, made by putting other elements into another crystal's structure, and relaxing or resizing it with learned potentials"}, "values": {"refractive_index_at_long_wavelengths": 1.57, "electronic_permittivity": 2.46, "refractive_index_at_589_nm": 1.59, "refractive_index_at_589_nm_by_polarisation": {"across c": 1.59, "along c": 1.58}, "birefringence_at_long_wavelengths": 0.005, "birefringence_at_589_nm": 0.006, "abbe_number": 47, "onset_of_direct_absorption_at_1_per_μm_eV": 7.67, "onset_above_band_gap_eV": 0.03, "onset_of_direct_absorption_at_10_per_μm_eV": 7.77, "direct_absorption_at_589_nm_per_μm": 0, "efficiency_of_an_ideal_solar_cell_0.5_μm_thick_by_direct_absorption_percent": 0.0}, "ground_state": {"method": "r²SCAN", "program": "dft", "energy_above_hull_meV_per_atom": 0, "magnetic_order": "none"}, "notes_on_the_results": {"notes": ["Every transition is moved up by 0.91 eV, which makes the least direct gap 7.67 eV, as in HSE06. The band gap in HSE06 is 7.64 eV, and without phonons nothing is absorbed between the two.", "The transition across r²SCAN's least direct gap, at the zone-boundary point k = (0, 0, 1), is weak: its Kane energy 2|p|²/m is 0.65 eV, as a mean over polarisations (0.00 across c and 1.9 along c). Several states lie at each end, and the Kane energy is summed over those at one end. The first transition at that point whose mean Kane energy is 1 eV or more lies 0.15 eV higher.", "The polarisations' onsets lie close together: their spread, from where one reaches 1 per μm to where all do, is 0.05 eV.", "Up to 15 eV, the mean ε₂, smoothed by 0.1 eV, has peaks of 4.7 at 8.6 eV, 3.7 at 10.1 eV and 2.3 at 13.8 eV.", "Spin–orbit coupling, which is left out, narrows the band gap by 0.07 eV, and may move the onsets by as much."]}, "run_times": {"this_property": ["HSE06 single point with band energies (44 atoms, 9 k-points, bands at 5 k-points): 23 s on 16 vCPUs (Intel Xeon).", "r²SCAN single point with independent-particle optics (44 atoms, 32 k-points, 206 bands, k·p interpolation between the k-points): 2.0 min on 4 vCPUs (Intel Xeon).", "r²SCAN single point with independent-particle optics (44 atoms, 32 k-points, 1 k-point for the optics, 100 empty bands): 13 s on 16 vCPUs (Intel Xeon).", "Together these used 18 vCPU-minutes."]}}